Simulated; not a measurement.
{"formula": "CaIrGe2Si", "space_group": "I4mm", "property": "electric field gradients and quadrupole couplings", "method": {"name": "r²SCAN", "program": "dft", "known_error": "These runs use's own PAW data, which differ from the ground state's."}, "notes": ["The gradients are for atoms at rest. Vzz is the tensor's principal value of largest size. A coupling is the size of eQVzz/h, for the isotope's tabulated quadrupole moment Q (Stone, IAEA, INDC(NDS)-0833, 2021).", "Spin–orbit coupling is left out, which can move the gradients at and beside Ir. In our tests it moved some heavy elements' by next to nothing, and Bi's in Bi₂Se₃ by over half."], "caution": "Some of these results are doubtful; see the notes after them.", "structure": {"cell": {"a": 4.37, "c": 9.812}, "sites": [["Ca", "2a", 0, 0, 0], ["Ir", "2a", 0, 0, 0.3592], ["Ge", "4b", 0, 0.5, 0.2444], ["Si", "2a", 0, 0, 0.5915]], "relaxed_in": "r²SCAN", "starting_structure": "a calculated one from the Open Quantum Materials Database"}, "values": {"sites": {"Ca": {"Vzz_1e21_V_per_m2": 1.1, "asymmetry": 0.0, "isotope": "43Ca", "quadrupole_coupling_size_MHz": 1.09, "highest_NQR_line_MHz": 0.233}, "Ir": {"Vzz_1e21_V_per_m2": -3.35, "asymmetry": 0.0, "Vzz_axis": "along c (towards a neighbouring Si)", "isotope": "191Ir", "quadrupole_coupling_size_MHz": 66.0, "highest_NQR_line_MHz": 33.0}, "Ge": {"Vzz_1e21_V_per_m2": 15.4, "asymmetry": 0.09, "isotope": "73Ge", "quadrupole_coupling_size_MHz": 73.2, "highest_NQR_line_MHz": 12.2}, "Si": {"Vzz_1e21_V_per_m2": -5.0, "asymmetry": 0.0}}}, "ground_state": {"method": "r²SCAN", "program": "dft", "energy_above_hull_meV_per_atom": 121, "magnetic_order": "none"}, "notes_on_the_results": {"notes": ["At Ir, a coarser mesh of k-points changes the gradient by 5%.", "By Löwdin's projections in the DFT code, Ir's d orbitals hold 8.14 electrons, and dxy + dx²−y² − (dxz + dyz)/2 − dz² is −0.03, with z along the axis of Vzz. These counts move charge from anions to cations, so they compare only between sites with like neighbours, and to about 0.03 electron. A positive imbalance makes Vzz more positive, but uneven p orbitals, which aren't counted, often outweigh it.", "The gradient at Ir is less sure than the known error says.", "At Ca, Ge and Si, a coarser mesh of k-points may change the gradient by up to a quarter, or by 0.04 × 10²¹ V/m² where it is small."]}, "run_times": {"this_property": ["r²SCAN single point with electric field gradients (5 atoms, 4,500 k-points): 90 s on 4 vCPUs (Intel Xeon).", "r²SCAN single point with electric field gradients on a coarser k-mesh as a check (5 atoms, 2,025 k-points): 49 s on 4 vCPUs (Intel Xeon).", "r²SCAN single point (5 atoms, 972 k-points): 16 s on 4 vCPUs (AMD EPYC).", "Together these used 10 vCPU-minutes."]}}